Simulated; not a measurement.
{"formula": "GdY2Mg3Ru2Pt", "space_group": "Amm2", "property": "Mössbauer parameters", "of": {"nucleus": "155Gd"}, "method": {"name": "r²SCAN", "program": "dft", "known_error": "In our tests its isomer shifts missed 17 measured ones by 0.02 mm/s on average, of a range of 0.7."}, "notes": ["The parameters are for atoms at rest. Velocities are for the γ ray of 86.5 keV. The coupling is eQVzz, for the ground level's tabulated quadrupole moment Q of +1270 mb (Stone, IAEA, INDC(NDS)-0833, 2021).", "The isomer shift is against a source in SmPd₃, from the density at the nucleus by a straight line that is fitted to the measured shifts of 17 sites. Thirteen of those sites are in closely related silicides, and none is in an oxide. In our tests on three metals, Vzz was 0.4 to 1.6 times the measured one.", "Spin–orbit coupling is left out, which can move the gradients at and beside Gd and Pt. In our tests it moved some heavy elements' by next to nothing, and Bi's in Bi₂Se₃ by over half.", "The gradients are those of the magnetic state, whose order, uneven filling of the orbitals or slight distortion can give a site a gradient or an asymmetry that the structure's symmetry forbids.", "The remaining notes are on the crystal's structure and ground state.", "r²SCAN can choose the wrong magnetic order in a metal."], "caution": "The crystal's structure or ground state is in some doubt; see the notes after the results.", "structure": {"cell": {"a": 4.061, "b": 12.565, "c": 7.285}, "sites": [["Gd", "2a", 0, 0, 0], ["Y", "4d", 0, 0.2088, 0.3737], ["Mg", "2b", 0.5, 0, 0.3374], ["Mg", "4e", 0.5, 0.1231, 0.7032], ["Ru", "4e", 0.5, 0.166, 0.0803], ["Pt", "2a", 0, 0, 0.5802]], "relaxed_in": "r²SCAN", "starting_structure": "a calculated one from the Open Quantum Materials Database"}, "values": {"sites": {"Gd": {"isomer_shift_mm_per_s": 0.13, "quadrupole_coupling_mm_per_s": 1.51, "Vzz_1e21_V_per_m2": 3.43, "asymmetry": 0.04, "Vzz_axis": "along c (towards a neighbouring Pt)"}}}, "ground_state": {"method": "r²SCAN", "program": "dft", "energy_above_hull_meV_per_atom": 0, "magnetic_order": "antiferromagnetic", "kind_of_order_is_decided_in_this_method": false}, "notes_on_the_results": {"notes": ["No hyperfine field is given, since in our tests at Eu and Gd its contact part was 3 to 8 times the whole measured field.", "The remaining notes are on the crystal's structure and ground state.", "The magnetic order is undecided, since the lowest states are too close to rank with confidence."]}, "run_times": {"this_property": ["r²SCAN single point with electric field gradients, 2 runs (18 atoms, spin-polarised): 2.3 min (240 k-points) and 5.5 min (504 k-points) on 16 vCPUs (Intel Xeon)."]}}